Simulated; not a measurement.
{"formula": "C24H24CoN6O4", "space_group": "P-1", "property": "Bader charges", "method": {"name": "r²SCAN+rVV10, with Bader's analysis of the density", "program": "our DFT code", "known_error": "In our tests on over 100 crystals, our DFT code's and VASP's mean charges of an element differed by 0.01 e in the median, and by about 0.3 e at most, in perchlorates, where our DFT code's match a calculation with all the electrons."}, "notes": ["Sites are numbered by element in the order of the structure's list, and are given only where an element's atoms differ by 0.05 e or more.", "A Bader charge is not an oxidation state: in a salt it's usually smaller, and in an alloy it also counts how the atoms share the space.", "Our own script averages the atoms' charges, and gives any maximum of the density on a bond between two like atoms of a non-metal or metalloid to those atoms.", "The remaining notes are on the crystal's structure and ground state.", "Without a U, the gap in r²SCAN+rVV10 of a compound with moments on an open d shell can be several times too narrow.", "r²SCAN+rVV10 can choose the wrong magnetic order, or give one to a crystal that really has none."], "caution": "The crystal's structure or ground state is in some doubt; see the notes after the results.", "structure": {"cell": {"a": 5.002, "b": 9.196, "c": 11.423, "alpha": 92.64, "beta": 87.97, "gamma": 77.3}, "sites": [["N", "2i", 0.1003, 0.9205, 0.166], ["N", "2i", 0.1034, 0.8025, 0.3269], ["N", "2i", 0.3098, 0.8759, 0.3356], ["H", "2i", 0.0202, 0.5708, 0.6707], ["H", "2i", 0.0728, 0.2121, 0.508], ["H", "2i", 0.1182, 0.345, 0.6151], ["H", "2i", 0.1914, 0.2143, 0.8004], ["H", "2i", 0.132, 0.407, 0.9034], ["H", "2i", 0.2772, 0.31, 0.2651], ["H", "2i", 0.1958, 0.6623, 0.87], ["H", "2i", 0.3006, 0.7971, 0.7092], ["H", "2i", 0.1983, 0.4985, 0.2327], ["H", "2i", 0.1769, 0.8718, 0.5769], ["H", "2i", 0.4406, 0.0136, 0.2111], ["H", "2i", 0.4794, 0.1453, 0.3936], ["Co", "1a", 0, 0, 0], ["C", "2i", 0.0197, 0.1698, 0.7741], ["C", "2i", 0.0325, 0.7121, 0.4204], ["C", "2i", 0.1949, 0.4221, 0.303], ["C", "2i", 0.2787, 0.6036, 0.4615], ["C", "2i", 0.2964, 0.4472, 0.9437], ["C", "2i", 0.2997, 0.9457, 0.2367], ["C", "2i", 0.3295, 0.5902, 0.926], ["C", "2i", 0.3545, 0.4607, 0.4048], ["C", "2i", 0.3493, 0.7993, 0.6152], ["C", "2i", 0.4264, 0.2029, 0.0408], ["C", "2i", 0.4232, 0.6448, 0.5562], ["C", "2i", 0.4663, 0.3557, 0.0176], ["O", "2i", 0.1927, 0.1777, 0.0241], ["O", "2i", 0.3739, 0.8883, 0.9199]], "relaxed_in": "r²SCAN+rVV10", "starting_structure": "a measured one from the Crystallography Open Database"}, "values": {"mean_charges_e": {"N": -0.97, "H": 0.06, "Co": 1.47, "C": 0.33, "O": -1.27}, "charges_of_unlike_sites_e": {"N1": -1.3, "N2": -0.88, "N3": -0.74, "H1": 0.03, "H2": 0.06, "H3": 0.07, "H4": 0.15, "H5": 0.05, "H6": 0.03, "H7": 0.09, "H8": 0.05, "H9": 0.03, "H10": 0.02, "H11": 0.18, "H12": 0.03, "C1": 1.09, "C2": 0.35, "C3": -0.03, "C4": -0.03, "C5": -0.04, "C6": 1.02, "C7": -0.02, "C8": -0.02, "C9": -0.02, "C10": 1.71, "C11": -0.02, "C12": -0.04}, "mean_basin_volumes_Å3": {"N": 13.4, "H": 5.9, "Co": 9.2, "C": 9.1, "O": 14.2}}, "ground_state": {"method": "r²SCAN+rVV10", "program": "our DFT code", "energy_above_hull_meV_per_atom": 187, "magnetic_order": "ferromagnetic", "kind_of_order_is_decided_in_this_method": false}, "notes_on_the_results": {"notes": ["The remaining notes are on the crystal's structure and ground state.", "Its volume ends 5% smaller than in the measured structure from which it began.", "The magnetic order is undecided, since the lowest states are too close to rank with confidence."]}, "run_times": {"this_property": ["Our DFT code, r²SCAN+rVV10 single point with Bader charges (59 atoms, 96 k-points, spin-polarised): 3.5 min on 16 vCPUs (AMD EPYC)."]}}